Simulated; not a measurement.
{"film": "amorphous In–Ga–Zn oxide (In:Ga:Zn = 5:1:6)", "defect": "one H in an oxygen vacancy", "method": "Plane-wave PAW DFT in VASP 6.6.1, with the potentials In_d, Ga_d_GW, Zn, O and H, at 450 eV, in a periodic amorphous cell of about 72 metal atoms, made self-consistent at the one k-point (¼, ¼, ¼). Each run begins with a rough one in PBEsol, which in a charged cell gives a BRMIX warning, as it starts from neutral atoms. Every run is a single point at a structure that r²SCAN relaxed in our DFT code, in a cell that a learned potential had quenched. A defect's structure is a minimum from a search about one site. It needn't be the lowest there, nor its charge the stable one. The cell has one defect for about 100 O, and a uniform background cancels any charge. Its O are matched to the perfect film's by the least movement, which also names any vacant site, and a distance from the defect is from the nearest of that site and its H. r²SCAN and LAK are meta-GGAs, and HSE06 is a screened hybrid. A shift is a core electron's binding energy, as XPS sees it, less its element's mean in the perfect cell. An initial-state shift has no hole, and is that of the depth of r²SCAN's 1s level, for the metals too. A shift with the hole comes from the cost in total energy of taking an electron from one atom's O 1s, In 3d, Ga 2p or Zn 2p shell and out of the cell, while the valence electrons relax, without spin, and the atoms and the other core electrons are held. That cost less the 1s level's depth is set against its mean over eight O, or two atoms of that metal, drawn at random from the perfect cell, and the difference is added to the initial-state shift. A defect's cell is aligned with the perfect one on the levels of the half of the atoms that lie furthest from the defect. The atoms described are any hydroxyl's O, the nearest metal to any H on metal and, where electrons are trapped, the nearby metal or pair of metals whose spheres gain most s electrons in r²SCAN. Beside an H, those must also match the metals that hold the electrons in our DFT code. If that leaves no O or no metal, the most changed one is added, which is that within 4 Å whose 1s level the defect moves most, up or down. In, Ga and Zn count as bonded to O within 2.65, 2.35 and 2.5 Å, and to H within 2.45, 2.2 and 2.25, and H to O within 1.3.", "film's_making": "The film is modelled by 7 cubic, periodic and stoichiometric cells of 162 atoms, with no surface and no hydrogen of their own. A learned potential cooled each from a melt, at 10 K/ps from 1,900 to 700 K, at no pressure. 1 more of this film's cells was dropped for beginning to crystallise. r²SCAN relaxed the cells to zero pressure, though a cube keeps a shear stress of about 1 GPa, and aged them: it put a vacancy (neutral, and +2) or a proton at each O, or a hydride beside each metal atom, relaxed, undid that and relaxed again, and kept any form that was over 0.04 eV lower with no O–O or metal–metal bond. A wider search can still find lower ones. A sputtered or ALD film isn't made so, and its structure may differ.", "known_errors": "An initial-state shift can have the wrong sign beside a defect: in our first 450 or so defects, r²SCAN's hole added 0.4 to 1.0 eV at a hydroxyl, and took 0.3 to 1.0 eV from a metal with trapped electrons, 0.2 ± 0.1 from a hydride's metal and 0.1 ± 0.2 from an O beside a vacancy. Beside a charged defect that was alone, with no free carriers, the shifts would be roughly 0.2 eV higher for each positive charge and lower for each negative one, which can be 100% of them, and that isn't added. The few drawn atoms leave the zero of the shifts with a hole unsure by about 0.04 eV, or 8% of a shift of 0.5 eV. In five defects' cells, a cutoff of 600 eV or four k-points moved r²SCAN's shifts by at most 0.01 eV, or 2% of their mean size. Between gases, such shifts were within about 5% of those of PySCF with all electrons, though each metal had only two or three gases. No larger cell was tried, and no second code has repeated a film.", "lab_check": "Against hydroxyls' measured O 1s shifts in eight crystalline hydroxides and oxyhydroxides, r²SCAN's were 14% (0.16 eV) off on average, mostly too small, which passes our bar of 25%. LAK's and HSE06's were 12% off. In amorphous InGaZnO₄, ZnGa₂O₄ and ZnAl₂O₄, seven separations of O 1s from a metal's line, less the same in that metal's own oxide, were 92% (0.23 eV) off in r²SCAN, which misses that bar, though the sources themselves scatter by 0.1 to 0.3 eV. The shifts of metal–metal bonds in GaSe and InSe had the right sign and were 33% too small, but are too few for a test. No shift at a vacancy or a hydride was checked.", "series": "XPS shifts: single H atoms in oxygen vacancies in amorphous In–Ga–Zn oxide (In:Ga:Zn = 5:1:6)", "cell": {"name": "cell 2, site 109", "atoms_with_no_defect": "In30 Ga6 Zn36 O90", "side_Å": 12.76, "film's_density_g/cm³": 6.14}, "charge": "−1", "hydrogen_is": "H on metal", "metals_about_the_vacant_site_in_the_perfect_film": "InGaZn2", "atoms_within_4_Å_of_the_defect_or_described_below,_by_their_numbers_in_this_cell,_xyz_in_Å": "the vacant site: -0.32 -0.61 -0.29; H 161: 0.00 0.00 0.00; Ga 31: -1.27 1.04 -0.29; O 74: -0.97 -2.05 0.30; In 29: 1.80 -0.16 -0.30; Zn 42: -1.29 -1.47 -1.68; Zn 68: 0.04 -1.45 1.82; O 109: -1.91 0.35 -1.86; O 130: 1.69 1.54 1.31; O 151: -0.32 2.57 -0.52; O 139: -2.29 0.86 1.15; O 116: 1.48 0.82 -2.22; O 115: 1.88 -1.77 1.17; O 120: 2.46 -1.74 -1.65; Zn 52: 0.14 2.26 -2.46; Zn 46: -0.93 -3.94 -0.33; O 110: 0.19 -0.25 3.39; O 141: -0.16 -1.42 -3.61; O 89: -1.50 -3.36 -2.12; Zn 45: 1.53 3.21 0.24; Zn 36: 1.70 -0.83 -3.34; O 73: 3.77 0.65 -0.41; In 16: 1.06 1.74 3.41; In 17: -1.41 -4.29 2.33", "about_this_form": ["A wider search in r²SCAN has since found a lower form at this site and charge.", "In r²SCAN this form's highest filled level lies over the conduction edge or within 0.3 eV of it, so in a larger cell the band may take its electrons.", "Its H is bonded as at charge +1, and metals nearby trap the two further electrons. Except in Ga-rich films with no In, such forms nearly always lie over their site's form at +1 in HSE06, even with the Fermi level at the conduction edge."], "atoms": [{"line": "O 1s of atom 74", "is": "the most changed O within 4 Å", "neighbours_(and_how_many_O_each_metal_has)": "Zn at 1.92 Å (4 O), Zn at 1.99 Å (3 O), Zn at 2.09 Å (4 O); H at 2.29 Å", "from_the_defect_Å": 1.69, "in_the_perfect_film": "Zn at 1.97 Å (4 O), Zn at 1.97 Å (4 O), In at 2.08 Å (5 O), Zn at 2.19 Å (5 O)", "moved_from_there_Å": 1.51, "initial-state_shift_in_r²SCAN_eV": -0.83, "of_which_the_change_from_the_perfect_film_eV": -0.8, "shift_with_the_hole_eV": {"r²SCAN": -1.34, "LAK": -1.4, "HSE06": -1.51}}, {"line": "Ga 2p of atom 31", "is": "the nearest metal to an H on metal", "neighbours": "O at 1.77, 1.82 and 1.83 Å; H at 1.67 Å; nearest metal Zn at 2.86 Å", "from_the_defect_Å": 1.67, "in_the_perfect_film": "O at 1.79, 1.84, 1.85 and 1.90 Å; nearest metal Zn at 2.79 Å", "moved_from_there_Å": 0.11, "initial-state_shift_in_r²SCAN_eV": 0.07, "of_which_the_change_from_the_perfect_film_eV": 0.24, "shift_with_the_hole_eV": {"r²SCAN": -0.14, "LAK": -0.18, "HSE06": -0.13}}, {"line": "In 3d of atom 17", "is": "a metal with a share of the trapped electrons", "neighbours": "O at 2.15, 2.21, 2.24 and 2.26 Å; nearest metal Zn at 2.72 Å", "from_the_defect_Å": 4.64, "in_the_perfect_film": "O at 2.08, 2.13, 2.15, 2.16 and 2.18 Å; nearest metal Zn at 3.05 Å", "moved_from_there_Å": 0.64, "s_electrons_gained_in_r²SCAN": 0.13, "initial-state_shift_in_r²SCAN_eV": 0.23, "of_which_the_change_from_the_perfect_film_eV": 0.19, "shift_with_the_hole_eV": {"r²SCAN": -0.59, "LAK": -0.63, "HSE06": -0.75}}], "other_atoms_within_4_Å": {"columns": "the atom (and its neighbours), its distance from the defect in Å, its initial-state shift in r²SCAN, and the change in that from the perfect film, in eV", "rows": ["In 29 (5 O and 1 H, was 6 O) 1.83 0.32 0.40", "Zn 42 (4 O) 1.90 0.26 0.22", "Zn 68 (4 O) 2.30 0.69 0.36", "O 109 (GaZn2) 2.43 -0.12 0.09", "O 130 (In3Zn) 2.63 0.01 -0.12", "O 151 (InGaZn2) 2.64 0.05 0.04", "O 139 (InGaZn) 2.70 -0.21 -0.05", "O 116 (InZn3) 2.79 0.12 0.13", "O 115 (InGaZn2) 2.84 0.25 0.09", "O 120 (InGaZn2) 3.29 0.22 0.15", "Zn 52 (4 O) 3.34 0.09 0.10", "Zn 46 (3 O, was 4 O) 3.39 0.21 0.22", "O 110 (InZn3) 3.40 0.33 -0.10", "O 141 (In2Zn2) 3.42 0.06 0.11", "O 89 (InZn3) 3.51 -0.22 -0.20", "Zn 45 (4 O) 3.57 0.21 -0.03", "Zn 36 (4 O, was 5 O) 3.66 0.22 0.26", "O 73 (In3Zn) 3.84 -0.09 0.04", "In 16 (5 O) 3.97 0.70 -0.20"]}, "initial-state_shifts_in_r²SCAN_of_the_cell's_89_O": {"mean_change_from_the_perfect_film_of_the_12_within_4_Å_eV": -0.05, "greatest_eV": {"here": 0.64, "at_the_same_sites_in_the_perfect_film": 0.75}, "number_over_+0.8_eV": {"here": 0, "at_the_same_sites_in_the_perfect_film": 0}}, "rough_addition_to_the_shifts_beside_the_defect_if_it_were_alone,_with_no_background_or_free_carriers,_as_a_point_charge_in_the_film's_calculated_static_permittivity_eV": -0.2, "mean_seconds_for_one_hole_on_16_vCPUs,_with_the_last_two_starting_from_r²SCAN's_orbitals": {"the start in PBEsol": 276, "r²SCAN": 373, "LAK": 525, "HSE06": 3150}, "run_times": ["r²SCAN ground state, with core levels and field gradients, in VASP, 2 runs (162 atoms): 511 to 599 s each on 16 vCPUs (AMD EPYC, Intel Xeon).", "single points with a core hole in r²SCAN, then LAK, then HSE06, in VASP, 3 runs (162 atoms): 3,570 to 4,830 s each on 16 vCPUs (AMD EPYC, Intel Xeon).", "LAK ground state, with core levels and field gradients, in VASP (162 atoms): 1,142 s on 16 vCPUs (AMD EPYC).", "HSE06 ground state, with core levels and field gradients, in VASP (162 atoms): 3,452 s on 16 vCPUs (AMD EPYC)."]}